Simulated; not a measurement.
{"formula": "C19H24N4O3", "space_group": "P1", "property": "spin–orbit splittings at the band edges", "method": {"name": "r²SCAN with spin–orbit coupling", "program": "dft", "known_error": "In our tests on 11 semiconductors with no atom heavier than tellurium, r²SCAN's split-off energies were typically 5% under the measured ones (in Carrier and Wei, arXiv:cond-mat/0403409), while its gaps are usually too narrow, and its spin splittings have had only one test against measurement (Sakano et al., arXiv:1205.3005)."}, "notes": ["The bands, and so the gap, were made self-consistent with spin–orbit coupling, with no atom moved.", "Coordinates of k are in the reciprocal axes of the conventional cell.", "The remaining notes are on the crystal's structure and ground state.", "In a crystal of molecules, the gap in r²SCAN+rVV10 was typically 35 to 45% narrower than by G₀W₀ in our tests."], "caution": "The crystal's structure or ground state is in some doubt; see the notes after the results.", "values": {"r²SCAN_gap_without_the_coupling_eV": 3.15, "r²SCAN_gap_with_the_coupling_eV": 3.16, "valence_top_at": "near k = (0.25, 0.23, 0.42)", "conduction_bottom_at": "zone-boundary point k = (0.5, 0.5, 0.5)", "valence_spin_splitting_meV": 1, "conduction_spin_splitting_meV": 0, "conduction_spin_splitting_coefficient_α_eV_Å": "under 0.05"}, "structure": {"cell": {"a": 5.035, "b": 5.53, "c": 15.705, "alpha": 89.55, "beta": 84.02, "gamma": 86.02}, "sites": [["C", "1a", 0, 0, 0], ["C", "1a", 0.0267, 0.1552, 0.626], ["C", "1a", 0.0718, 0.169, 0.9277], ["C", "1a", 0.1766, 0.7459, 0.1122], ["C", "1a", 0.3454, 0.5062, 0.1012], ["C", "1a", 0.2984, 0.1255, 0.8701], ["C", "1a", 0.3401, 0.8642, 0.4043], ["C", "1a", 0.3507, 0.2916, 0.804], ["C", "1a", 0.4811, 0.2647, 0.2229], ["C", "1a", 0.5363, 0.0102, 0.349], ["C", "1a", 0.5849, 0.2471, 0.7394], ["C", "1a", 0.6476, 0.1993, 0.4026], ["C", "1a", 0.6444, 0.4146, 0.6744], ["C", "1a", 0.753, 0.8397, 0.3032], ["C", "1a", 0.8701, 0.3699, 0.6164], ["C", "1a", 0.9068, 0.3778, 0.9178], ["C", "1a", 0.9518, 0.5477, 0.548], ["C", "1a", 0.9527, -0.0013, 0.6924], ["C", "1a", 0.9794, 0.5362, 0.8518], ["H", "1a", 0.0734, 0.8321, 0.7027], ["H", "1a", 0.0978, 0.3143, 0.1923], ["H", "1a", 0.1396, 0.6215, 0.5606], ["H", "1a", 0.2079, 0.1132, 0.5834], ["H", "1a", 0.1694, -0.0203, 0.4322], ["H", "1a", 0.3013, 0.4154, 0.0431], ["H", "1a", 0.2673, 0.7227, 0.3665], ["H", "1a", 0.2338, 0.8422, 0.1673], ["H", "1a", 0.3968, 0.9487, 0.0186], ["H", "1a", 0.4418, 0.778, 0.4558], ["H", "1a", 0.4316, 0.9644, 0.8735], ["H", "1a", 0.5582, 0.5369, 0.0949], ["H", "1a", 0.4869, 0.3277, 0.4299], ["H", "1a", 0.5178, 0.5806, 0.6719], ["H", "1a", 0.6696, 0.733, 0.2556], ["H", "1a", 0.7393, 0.1099, 0.4557], ["H", "1a", 0.7274, 0.4161, 0.961], ["H", "1a", 0.7978, 0.2974, 0.3643], ["H", "1a", 0.8025, 0.6996, 0.5454], ["H", "1a", 0.8305, 0.7132, 0.3498], ["H", "1a", 0.9173, 0.9366, 0.2726], ["H", "1a", 0.8574, 0.7026, 0.8424], ["H", "1a", 0.9866, 0.4615, 0.4851], ["H", "1a", 0.965, 0.7132, 0.1245], ["O", "1a", 0.3692, 0.131, 0.288], ["O", "1a", 0.7194, 0.2999, 0.2102], ["O", "1a", 0.7638, 0.9651, 0.0238], ["N", "1a", 0.1951, 0.4952, 0.7957], ["N", "1a", 0.209, 0.8965, 0.0367], ["N", "1a", 0.2901, 0.3543, 0.1752], ["N", "1a", 0.7367, 0.0414, 0.7481]], "relaxed_in": "r²SCAN+rVV10", "starting_structure": "a measured one from the Crystallography Open Database"}, "ground_state": {"method": "r²SCAN+rVV10", "program": "dft", "energy_above_hull_meV_per_atom": 147, "magnetic_order": "none"}, "notes_on_the_results": {"notes": ["Without the coupling, neither edge is a threefold level that lies clear of the other bands, so no split-off energy is given.", "Spins at the valence edge: the band's two branches lie within 1 meV of each other. The edge is a valley away from the k-points at which time reversal makes them meet, so it has no linear coefficient.", "Spins at the conduction edge: the band's two branches lie within 1 meV of each other. Near the zone-boundary point k = (0.5, 0.5, 0.5) they have no splitting that is linear in k, or one with a coefficient under 0.05 eV Å.", "The remaining notes are on the crystal's structure and ground state.", "The crystal's relaxation moved far from the starting structure."]}, "run_times": {"this_property": ["r²SCAN single point, 2 runs (50 atoms): 10 s (24 k-points) and 25 s (100 k-points) on 16 vCPUs (AMD EPYC).", "r²SCAN single point with band energies, 2 runs (50 atoms, 24 k-points): 16 s (bands at 30 k-points) and 25 s (bands at 70 k-points) on 16 vCPUs (AMD EPYC).", "r²SCAN+SOC single point with band energies (50 atoms, 24 k-points, with a search for the band edges over many further k-points): 1.7 min on 16 vCPUs (AMD EPYC).", "Together these used 47 vCPU-minutes."]}}